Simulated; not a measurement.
{"series": "Wet etching of SiH(GeH₃)(OH)–H, with 3 further water molecules", "what_changes": "the etchant", "about": "These values are gathered from the members' own records, and the series may have further members that aren't given here. A pair of members is compared in the methods that have both. The methods disagree on it if two put it in opposite orders, each by more than any stated margin, and it's otherwise too close to tell if one is within that margin. Signs are counted likewise. A percentage is null where the mean size is within the margin. Agreement between methods doesn't show that they're right.", "quantities": [{"quantity": "the free-energy barrier at 25 °C, in kJ/mol, as the largest rise from the separate reactants, their complex or an intermediate", "methods_and_checks": ["Each cluster is a free molecule, whose name gives the bond that breaks after a dash, or as atoms 1 and 2 of its SMILES, and one step's rate isn't a film's etch rate. The functionals' values are def2-TZVPD single points by PySCF 2.15.1, in SMD water unless another continuum is named, on B3LYP-D4's structures, which a learned potential proposed, and with B3LYP-D4's vibrations. Any CCSD(T) is Psi4 1.11's DLPNO, with MP2's correction to the basis limit and ωB97M-V's solvation. The separate reactants are the cluster alone, and the etchant with its waters, each at 1 mol/L but for water, which is pure. Every method's barrier is along the path whose top is the lowest found by ωB97M-V, though it may start from a minimum beside that path, and every method's highest free energy is on that same path, which needn't be the lowest by the other methods. These calculations missed their check against measurements. ωB97M-V's barriers are 13 kJ/mol (17%) off on average for molecules in water, and order 49 of 53 clearly different pairs rightly, but its differences are about as far off as the measured ones are large. Against films' etch rates it's 27 kJ/mol (30%) off for Si, Ge and their compounds, and 44 (54%) too low for metals' oxides. It orders only 24 of 35 clear pairs of films rightly, and wrongly makes nitride faster than silica in dilute HF, and Ge slower than Si in H₂O₂.", {"for": ["OH⁻"], "about": "Water's own path also runs in such a bath, so a barrier above water's doesn't mean that this etchant slows the step."}, {"for": ["H₂O₂, as an oxidant", "HO₂⁻, as an oxidant", "peracetic acid, as an oxidant"], "about": "In our oxidations by peroxides, ωB97M-V is on average 14 kJ/mol (about 12% of the barrier) above CCSD(T) at 100 highest saddles whose O–O is over 1.7 Å, by up to 49, but on average level with it at 292 shorter ones. So a barrier with a long O–O is probably too high, and its choice between two mechanisms with unlike O–O lengths is unreliable."}, {"for": ["H₂O₂, as an oxidant", "HO₂⁻, as an oxidant", "peracetic acid, as an oxidant"], "about": "The products' complex is the lowest oxidised form that was found, which may lie further steps beyond the last saddle."}], "members": [{"member": "water", "note": "Associative.", "ωB97M-V": 108.2, "PBE0-D3(BJ)": 93.8, "r²SCAN-D4": 79.9, "LC-ωPBE-D3(BJ)": 109.2, "CCSD(T)": 116.6, "ωB97M-V in C-PCM": 108.2}, {"member": "OH⁻", "note": "Associative.", "ωB97M-V": 56.0, "PBE0-D3(BJ)": 59.8, "r²SCAN-D4": 54.4, "LC-ωPBE-D3(BJ)": 59.1, "CCSD(T)": 68.3, "ωB97M-V in C-PCM": 52.0}, {"member": "HF", "note": "Associative.", "ωB97M-V": 68.1, "PBE0-D3(BJ)": 60.9, "r²SCAN-D4": 49.5, "LC-ωPBE-D3(BJ)": 70.3, "CCSD(T)": 76.4, "ωB97M-V in C-PCM": 73.5}, {"member": "F⁻", "note": "Associative. Its record lists a doubt.", "ωB97M-V": 82.1, "PBE0-D3(BJ)": 80.5, "r²SCAN-D4": 70.1, "LC-ωPBE-D3(BJ)": 93.3, "CCSD(T)": 93.4, "ωB97M-V in C-PCM": 75.0}, {"member": "HF₂⁻", "note": "Associative.", "ωB97M-V": 67.5, "LC-ωPBE-D3(BJ)": 72.8, "CCSD(T)": 77.8, "ωB97M-V in C-PCM": 59.5}, {"member": "H₂O₂, as an oxidant", "note": "Oxidation in several steps.", "ωB97M-V": 127.3, "PBE0-D3(BJ)": 106.2, "r²SCAN-D4": 70.0, "LC-ωPBE-D3(BJ)": 144.9, "ωB97M-V in C-PCM": 133.7}, {"member": "HO₂⁻, as an oxidant", "note": "Oxidation in several steps.", "ωB97M-V": 65.7, "PBE0-D3(BJ)": 53.5, "r²SCAN-D4": 37.1, "LC-ωPBE-D3(BJ)": 91.8, "CCSD(T)": 52.0, "ωB97M-V in C-PCM": 60.0}, {"member": "peracetic acid, as an oxidant", "note": "Oxidation in several steps.", "ωB97M-V": 105.9, "PBE0-D3(BJ)": 88.7, "r²SCAN-D4": 55.7, "LC-ωPBE-D3(BJ)": 123.4, "ωB97M-V in C-PCM": 108.9}]}, {"quantity": "the path's highest free energy above the separate reactants at 25 °C, in kJ/mol", "methods_and_checks": ["Each cluster is a free molecule, whose name gives the bond that breaks after a dash, or as atoms 1 and 2 of its SMILES, and one step's rate isn't a film's etch rate. The functionals' values are def2-TZVPD single points by PySCF 2.15.1, in SMD water unless another continuum is named, on B3LYP-D4's structures, which a learned potential proposed, and with B3LYP-D4's vibrations. Any CCSD(T) is Psi4 1.11's DLPNO, with MP2's correction to the basis limit and ωB97M-V's solvation. The separate reactants are the cluster alone, and the etchant with its waters, each at 1 mol/L but for water, which is pure. Every method's barrier is along the path whose top is the lowest found by ωB97M-V, though it may start from a minimum beside that path, and every method's highest free energy is on that same path, which needn't be the lowest by the other methods. These calculations missed their check against measurements. ωB97M-V's barriers are 13 kJ/mol (17%) off on average for molecules in water, and order 49 of 53 clearly different pairs rightly, but its differences are about as far off as the measured ones are large. Against films' etch rates it's 27 kJ/mol (30%) off for Si, Ge and their compounds, and 44 (54%) too low for metals' oxides. It orders only 24 of 35 clear pairs of films rightly, and wrongly makes nitride faster than silica in dilute HF, and Ge slower than Si in H₂O₂.", {"for": ["OH⁻"], "about": "Water's own path also runs in such a bath, so a barrier above water's doesn't mean that this etchant slows the step."}, {"for": ["H₂O₂, as an oxidant", "HO₂⁻, as an oxidant", "peracetic acid, as an oxidant"], "about": "In our oxidations by peroxides, ωB97M-V is on average 14 kJ/mol (about 12% of the barrier) above CCSD(T) at 100 highest saddles whose O–O is over 1.7 Å, by up to 49, but on average level with it at 292 shorter ones. So a barrier with a long O–O is probably too high, and its choice between two mechanisms with unlike O–O lengths is unreliable."}, {"for": ["H₂O₂, as an oxidant", "HO₂⁻, as an oxidant", "peracetic acid, as an oxidant"], "about": "The products' complex is the lowest oxidised form that was found, which may lie further steps beyond the last saddle."}], "members": [{"member": "water", "ωB97M-V": 108.2, "PBE0-D3(BJ)": 93.8, "r²SCAN-D4": 79.9, "LC-ωPBE-D3(BJ)": 109.2, "CCSD(T)": 116.6, "ωB97M-V in C-PCM": 108.2}, {"member": "OH⁻", "ωB97M-V": 42.2, "PBE0-D3(BJ)": 44.2, "r²SCAN-D4": 35.9, "LC-ωPBE-D3(BJ)": 49.3, "CCSD(T)": 50.8, "ωB97M-V in C-PCM": 34.5}, {"member": "HF", "ωB97M-V": 68.1, "PBE0-D3(BJ)": 60.9, "r²SCAN-D4": 49.5, "LC-ωPBE-D3(BJ)": 70.3, "CCSD(T)": 76.4, "ωB97M-V in C-PCM": 73.5}, {"member": "F⁻", "ωB97M-V": 82.1, "PBE0-D3(BJ)": 80.5, "r²SCAN-D4": 70.1, "LC-ωPBE-D3(BJ)": 93.3, "CCSD(T)": 93.4, "ωB97M-V in C-PCM": 75.0}, {"member": "HF₂⁻", "ωB97M-V": 67.5, "LC-ωPBE-D3(BJ)": 72.8, "CCSD(T)": 77.8, "ωB97M-V in C-PCM": 59.5}, {"member": "H₂O₂, as an oxidant", "ωB97M-V": 127.3, "PBE0-D3(BJ)": 106.2, "r²SCAN-D4": 70.0, "LC-ωPBE-D3(BJ)": 144.9, "ωB97M-V in C-PCM": 133.7}, {"member": "HO₂⁻, as an oxidant", "ωB97M-V": 65.7, "PBE0-D3(BJ)": 51.1, "r²SCAN-D4": 32.5, "LC-ωPBE-D3(BJ)": 91.8, "CCSD(T)": 52.0, "ωB97M-V in C-PCM": 55.7}, {"member": "peracetic acid, as an oxidant", "ωB97M-V": 105.9, "PBE0-D3(BJ)": 88.7, "r²SCAN-D4": 55.7, "LC-ωPBE-D3(BJ)": 123.4, "ωB97M-V in C-PCM": 108.9}]}, {"quantity": "the free energy of the whole reaction with the neutral reagent, between separate molecules with no explicit water at 25 °C, in kJ/mol", "methods_and_checks": ["Each cluster is a free molecule, whose name gives the bond that breaks after a dash, or as atoms 1 and 2 of its SMILES, and one step's rate isn't a film's etch rate. The functionals' values are def2-TZVPD single points by PySCF 2.15.1, in SMD water unless another continuum is named, on B3LYP-D4's structures, which a learned potential proposed, and with B3LYP-D4's vibrations. Any CCSD(T) is Psi4 1.11's DLPNO, with MP2's correction to the basis limit and ωB97M-V's solvation. The separate reactants are the cluster alone, and the etchant with its waters, each at 1 mol/L but for water, which is pure.", "Against eight measured equilibria, ωB97M-V's net reactions are 28 kJ/mol (109%) too favourable for the four in which HF replaces a borate's OH, and 6 (47%) off on average for the rest.", {"for": ["HF"], "about": "Against the NBS tables (Wagman et al., J. Phys. Chem. Ref. Data 11, Suppl. 2, 1982), ωB97M-V in SMD hydrates a lone HF 14 kJ/mol (43%) too weakly, and a water 4 kJ/mol (16%) too strongly, which by itself makes the side with HF too high."}], "members": [{"member": "water", "ωB97M-V": -80.2, "PBE0-D3(BJ)": -72.7, "r²SCAN-D4": -85.0, "LC-ωPBE-D3(BJ)": -76.0, "CCSD(T)": -78.9, "ωB97M-V in C-PCM": -87.4}, {"member": "HF", "ωB97M-V": -114.1, "PBE0-D3(BJ)": -104.3, "r²SCAN-D4": -119.8, "LC-ωPBE-D3(BJ)": -108.7, "CCSD(T)": -112.3, "ωB97M-V in C-PCM": -117.8}, {"member": "H₂O₂, as an oxidant", "ωB97M-V": -437.7, "PBE0-D3(BJ)": -431.0, "r²SCAN-D4": -434.2, "LC-ωPBE-D3(BJ)": -438.1, "CCSD(T)": -449.3, "ωB97M-V in C-PCM": -434.9}, {"member": "peracetic acid, as an oxidant", "ωB97M-V": -441.1, "PBE0-D3(BJ)": -432.0, "r²SCAN-D4": -428.1, "LC-ωPBE-D3(BJ)": -442.4, "CCSD(T)": -449.9, "ωB97M-V in C-PCM": -436.4}], "agreement": {"margin": 4.0, "all methods": {"on_each_member's_sign": {"agree": 4, "disagree": 0}, "on_each_pair's_order": {"agree": 5, "disagree": 1}}, "PBE0-D3(BJ) against ωB97M-V": {"on_each_member's_sign": {"agree": 4, "disagree": 0}, "on_each_pair's_order": {"agree": 5, "disagree": 0, "too_close_to_tell": 1}, "mean_difference": 8.28, "mean_absolute_difference_as_percent_of_the_mean_size": 3.1, "mean_absolute_difference_in_changes_between_members_as_percent_of_their_mean_size": 0.8}, "r²SCAN-D4 against ωB97M-V": {"on_each_member's_sign": {"agree": 4, "disagree": 0}, "on_each_pair's_order": {"agree": 5, "disagree": 0, "too_close_to_tell": 1}, "mean_difference": 1.5, "mean_absolute_difference_as_percent_of_the_mean_size": 2.5, "mean_absolute_difference_in_changes_between_members_as_percent_of_their_mean_size": 4.6}, "LC-ωPBE-D3(BJ) against ωB97M-V": {"on_each_member's_sign": {"agree": 4, "disagree": 0}, "on_each_pair's_order": {"agree": 5, "disagree": 0, "too_close_to_tell": 1}, "mean_difference": 1.98, "mean_absolute_difference_as_percent_of_the_mean_size": 1.1, "mean_absolute_difference_in_changes_between_members_as_percent_of_their_mean_size": 1.8}, "CCSD(T) against ωB97M-V": {"on_each_member's_sign": {"agree": 4, "disagree": 0}, "on_each_pair's_order": {"agree": 5, "disagree": 0, "too_close_to_tell": 1}, "mean_difference": -4.32, "mean_absolute_difference_as_percent_of_the_mean_size": 2.2, "mean_absolute_difference_in_changes_between_members_as_percent_of_their_mean_size": 3.6}, "ωB97M-V in C-PCM against ωB97M-V": {"on_each_member's_sign": {"agree": 4, "disagree": 0}, "on_each_pair's_order": {"agree": 5, "disagree": 0, "too_close_to_tell": 1}, "mean_difference": -0.85, "mean_absolute_difference_as_percent_of_the_mean_size": 1.7, "mean_absolute_difference_in_changes_between_members_as_percent_of_their_mean_size": 3.0}}}]}